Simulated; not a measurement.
{"formula": "CsLuZnSe3", "space_group": "Cmcm", "property": "effective masses", "method": {"name": "r²SCAN+rVV10 without spin–orbit coupling or phonons, as the bare bands' conductivity masses, averaged over each edge's carriers at 300 K", "program": "The DFT code and BoltzTraP2 26.3.1", "known_error": "In our tests against HSE06 with spin–orbit coupling, r²SCAN's mean masses were 8% off for the electrons of 12 semiconductors and 13% off for the holes of nine, which were mostly too light."}, "notes": ["A carrier's mass is the harmonic mean over directions.", "The distance to the next band is the least at one k-point, among the states within 0.1 eV of the edge.", "Coordinates of k are in the reciprocal axes of the conventional cell.", "The remaining notes are on the crystal's structure and ground state.", "The gap in r²SCAN+rVV10 is typically 20 to 30% too narrow, by our tests."], "structure": {"cell": {"a": 4.063, "b": 15.814, "c": 10.725}, "sites": [["Cs", "4c", 0, 0.2582, 0.25], ["Lu", "4a", 0, 0, 0], ["Zn", "4c", 0, 0.5407, 0.25], ["Se", "4c", 0, 0.946, 0.25], ["Se", "8f", 0, 0.3825, 0.5547]], "relaxed_in": "r²SCAN+rVV10", "starting_structure": "a calculated one, made by putting other elements into a structure from the Materials Project or the Crystallography Open Database and relaxing it with the learned potential PET-OMat"}, "values": {"electron_mass_mₑ": 0.53, "electron_masses_by_direction_mₑ": {"along a": 0.23, "along c": 1.2, "along b": 2.1}, "electron_density_of_states_mass_mₑ": 0.79, "effective_density_of_conduction_states_at_300_K_per_cm3": 1.8e+19, "conduction_bottom_at": "zone-boundary point k = (0, 1, 0)", "distance_to_the_next_conduction_band_eV": 0.34, "hole_mass_mₑ": 0.62, "hole_masses_by_direction_mₑ": {"along a": 0.25, "along c": 1.6, "along b": 4.8}, "hole_density_of_states_mass_mₑ": 1.1, "effective_density_of_valence_states_at_300_K_per_cm3": 2.8e+19, "valence_top_at": "Γ", "distance_to_the_next_valence_band_eV": 0.08}, "ground_state": {"method": "r²SCAN+rVV10", "program": "dft", "energy_above_hull_meV_per_atom": 0, "magnetic_order": "none"}, "run_times": {"this_property": ["r²SCAN+rVV10 single point with band energies, 6 runs (12 atoms, 48 k-points): from 18 s (bands at 247 k-points) to 36 s (bands at 320 k-points) on 16 vCPUs (Intel Xeon), summing to 2.7 min.", "BoltzTraP2, band interpolation and Boltzmann transport (12 atoms, 6 bands, 634 irreducible k-points): 14 s on 4 vCPUs (AMD EPYC).", "Together these used 44 vCPU-minutes."]}}